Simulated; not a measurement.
{"material": "amorphous SiO₂/largely crystalline HfO₂ with an oxide layer of 75% Ge and 25% Pa", "family": "dipole layers between amorphous silica and largely crystalline hafnia", "design": {"dopant": "Pa", "codopant": "Ge", "share": 75}, "added_cations_1e14_per_cm2": {"Ge": 5.44, "Pa": 1.81}, "method": "Learned potentials made this structure. NEP89 quenched the two films, and PET-MAD relaxed them, and then, with every mass set to 25 u, melted the middle of the stack at 5000 K, held it at 3200 K for 4.5 ps, cooled it to 1400 K in 9 ps and then to 100 K, and relaxed it. r²SCAN at 500 eV (PAW, Γ point, dipole correction) then relaxed it for up to 12 steps, towards 0.12 eV/Å. Atoms tagged 0 stayed where the potentials put them, and those tagged 2 moved as one body. The undoped stacks' and crystalline oxides' values were calculated beforehand in the DFT code, with the same PAW files. A threshold shift is the vacuum step of a blank, which is the same stack with a layer of HfO₂, less this stack's.", "check_against_measurements": "This method missed its check: for six elements, differences between mean shifts were 0.32 V off, where 0.25 was allowed and predicting no change gives 0.44. That supports a large change's direction, and not its size. The other quantities are unchecked. No measured shift was compared for Ge. No measured shift was compared for Pa.", "limits": "There is no silicon channel, gate metal or fixed charge, and the layer was put at the interface by hand. The potentials have no explicit long-range electrostatics. PET-MAD's energies favour large dipoles more than r²SCAN's do, so it probably exaggerates differences between layers. The slab's free faces can set its gap. The melt's height is fixed by an assumed volume for each oxide, which the added thickness mostly repeats.", "note": "This is one small glass. Its step scatters from glass to glass by 0.6 to 1.2 V, depending on the layer, so only the mean of many is a prediction. A state's shares are as the DFT code divides it among the atoms, and another division would give other shares.", "zero_of_the_shifts": "The blank only adds HfO₂ to HfO₂, which should shift nothing, yet its vacuum step lies 0.26 ± 0.05 V from that of the stack with no layer, for an unknown cause. So the zero of these shifts is unsure by about that much, and those from the blank were mostly more negative than the measured ones. This layer's mean shift is negative from the blank and positive from the stack with no layer, so the calculation doesn't show which way it moves a threshold.", "threshold_shift_of_all_cells_V": {"mean": -0.126, "standard_error": 0.066, "cells": 125, "mean_from_the_stack_with_no_layer": 0.135}, "r2SCAN": {"vacuum_step_hafnia_less_silica_eV": 0.139, "slab_gap_eV": 0.605, "highest_filled_state_shares": {"Si": 0.0, "O": 0.94, "Hf": 0.04, "Ge": 0.0, "Pa": 0.02}, "lowest_empty_state_shares": {"Si": 0.01, "O": 0.09, "Hf": 0.0, "Ge": 0.0, "Pa": 0.9}, "threshold_shift_V": -1.745, "largest_force_left_eV_per_angstrom": 0.333, "dopants": {"Ge": {"effective_coordination_number": 3.95, "oxygen_bond_angstrom": 1.761, "share_of_its_oxygens_on_Si": 0.45, "share_of_its_oxygens_on_Hf": 0.36}, "Pa": {"effective_coordination_number": 5.06, "oxygen_bond_angstrom": 2.182, "share_of_its_oxygens_on_Si": 0.27, "share_of_its_oxygens_on_Hf": 0.55}}, "Si_O_Si_bridges": 40, "oxygens_on_one_Si": 16, "O_O_bonds": 0}, "structure_from_the_learned_potentials": {"cell_angstrom": [10.5, 10.5, 29.0], "elements": "Si Si O O Si O O Si O Si Si Si O O O O Si Si O O O O Si O O O O O Si O Si O O O O O Si O Si O Si O O O O O O O O O Si O Si Si Si Si O Si O O O O O Si Si O O O O O O Si O Hf O Hf O O O O O O O O O Hf O Hf Hf O O O O O O Hf Hf O Hf Hf O O O O O O Hf Hf O Hf Hf Hf O O Hf O Hf O O Hf O Hf O O Hf Hf O Hf O O O O O O Hf O O O O Hf O Hf O O O Ge O O O O O O Ge Ge Ge Pa Ge O O O O O Ge O O O O Pa O", "tags": "0110000100011010001011010101101001010110101110000001011100011110110101012221211111212112122112121111211222211121222122222222121122211122112211111111111111111111111111111", "positions_angstrom": [[4.136, 7.156, 6.22], [9.053, 0.09, 12.635], [7.78, 3.548, 10.975], [8.192, 3.64, 8.538], [0.783, 10.255, 5.872], [3.46, 0.611, 8.904], [5.888, 6.121, 8.439], [3.132, 5.267, 12.208], [10.328, 5.417, 7.817], [1.398, 2.364, 6.366], [1.23, 7.497, 5.791], [6.925, 9.679, 14.448], [0.613, 8.1, 11.594], [1.045, 3.868, 5.942], [3.801, 2.554, 10.482], [9.166, 0.664, 8.737], [3.33, 0.616, 7.297], [4.938, 7.411, 8.835], [5.893, 0.045, 13.422], [4.761, 0.127, 6.757], [8.21, 1.286, 11.977], [7.176, 8.128, 14.029], [5.347, 4.935, 7.416], [4.363, 10.348, 11.064], [4.253, 4.158, 8.326], [6.73, 1.801, 17.295], [7.31, 9.97, 6.973], [1.884, 3.921, 9.439], [9.531, 7.934, 11.204], [4.71, 5.647, 6.101], [9.005, 3.592, 9.95], [0.608, 2.029, 7.746], [0.932, 1.259, 5.236], [1.045, 0.092, 9.816], [3.703, 7.352, 7.779], [3.846, 5.146, 10.732], [5.804, 9.42, 7.041], [6.107, 1.538, 10.307], [7.836, 6.722, 13.608], [8.168, 1.87, 6.592], [0.115, 1.25, 9.139], [9.794, 10.191, 6.468], [0.886, 4.306, 16.022], [8.374, 10.315, 14.078], [2.8, 6.81, 12.646], [0.265, 6.257, 5.348], [1.03, 7.616, 7.42], [5.348, 8.243, 5.973], [2.071, 10.156, 6.89], [5.714, 8.797, 8.545], [7.937, 3.423, 6.965], [10.139, 2.432, 10.144], [8.584, 0.428, 7.215], [4.522, 1.166, 10.13], [3.486, 3.938, 9.712], [1.042, 4.913, 10.414], [6.418, 3.913, 6.788], [10.377, 4.962, 6.255], [2.784, 7.264, 5.363], [4.058, 7.778, 10.19], [1.39, 6.396, 9.718], [6.082, 2.788, 12.738], [4.036, 4.445, 13.229], [0.256, 6.779, 8.586], [7.0, 2.25, 11.538], [8.76, 6.91, 12.23], [2.973, 2.084, 6.667], [9.628, 7.557, 9.549], [0.846, 8.879, 5.021], [9.931, 4.874, 10.349], [8.918, 4.305, 6.01], [1.656, 8.723, 16.269], [3.489, 0.26, 23.915], [10.108, 7.258, 22.452], [5.975, 2.008, 22.152], [8.642, 5.439, 19.866], [5.972, 5.507, 22.159], [4.569, 7.365, 20.326], [4.622, 8.976, 18.253], [3.581, 6.093, 15.184], [7.291, 6.997, 19.939], [6.7, 6.022, 17.092], [0.723, 9.006, 22.159], [9.762, 3.752, 20.391], [0.721, 5.509, 22.165], [10.136, 2.976, 16.62], [1.114, 7.205, 16.48], [2.196, 2.009, 23.544], [5.684, 7.155, 18.528], [8.737, 3.757, 23.92], [8.698, 2.013, 21.956], [7.091, 8.7, 18.174], [7.614, 3.826, 19.178], [3.451, 2.015, 21.96], [9.838, 0.338, 20.342], [10.108, 3.758, 22.448], [3.532, 1.875, 19.788], [1.481, 5.46, 18.536], [2.418, 5.396, 16.648], [8.426, 2.05, 19.839], [5.973, 9.007, 22.156], [1.344, 1.774, 17.432], [8.752, 6.316, 14.918], [3.449, 9.006, 21.963], [3.486, 3.757, 23.918], [8.695, 5.507, 21.963], [2.194, 5.507, 23.548], [3.331, 9.096, 19.779], [9.551, 1.765, 18.23], [8.314, 8.904, 19.762], [2.194, 9.006, 23.547], [0.451, 0.26, 18.644], [8.737, 0.26, 23.91], [8.736, 7.258, 23.922], [7.443, 9.006, 23.544], [3.702, 6.501, 17.871], [10.111, 0.258, 22.443], [6.296, 3.756, 23.969], [3.446, 5.507, 21.962], [7.445, 2.009, 23.54], [3.486, 7.257, 23.916], [4.861, 0.258, 22.445], [6.298, 0.26, 23.969], [1.046, 3.756, 23.975], [3.197, 5.675, 19.741], [7.443, 5.506, 23.546], [5.191, 5.118, 19.119], [6.038, 10.448, 17.824], [1.048, 0.259, 23.97], [1.046, 7.26, 23.979], [6.295, 7.258, 23.972], [2.432, 1.308, 14.923], [4.601, 0.153, 20.37], [9.331, 6.135, 17.957], [4.858, 3.757, 22.444], [8.697, 9.004, 21.961], [5.336, 2.551, 19.46], [2.021, 7.509, 19.993], [0.723, 2.01, 22.156], [4.858, 7.256, 22.446], [2.065, 0.32, 19.817], [0.588, 7.292, 18.598], [9.858, 7.175, 20.29], [2.918, 3.716, 19.995], [1.61, 4.711, 11.912], [4.462, 9.822, 12.797], [8.906, 9.395, 11.521], [0.159, 0.323, 12.958], [3.991, 1.088, 17.642], [9.849, 9.039, 18.443], [2.894, 8.742, 15.229], [10.086, 1.836, 15.078], [0.765, 0.678, 14.59], [8.333, 5.741, 16.521], [5.711, 4.187, 13.757], [5.869, 3.618, 17.663], [2.874, 1.915, 16.56], [0.574, 9.801, 15.687], [7.359, 0.286, 19.534], [5.82, 3.83, 15.418], [8.445, 4.005, 16.496], [6.71, 5.585, 13.306], [3.48, 7.445, 14.18], [2.696, 9.694, 12.676], [6.376, 9.91, 15.921], [1.839, 9.161, 17.86], [4.815, 8.212, 13.374], [2.273, 8.929, 10.7], [3.447, 3.569, 16.797]]}, "structure_after_r2SCAN": {"cell_angstrom": [10.5, 10.5, 29.0], "elements": "Si Si O O Si O O Si O Si Si Si O O O O Si Si O O O O Si O O O O O Si O Si O O O O O Si O Si O Si O O O O O O O O O Si O Si Si Si Si O Si O O O O O Si Si O O O O O O Si O Hf O Hf O O O O O O O O O Hf O Hf Hf O O O O O O Hf Hf O Hf Hf O O O O O O Hf Hf O Hf Hf Hf O O Hf O Hf O O Hf O Hf O O Hf Hf O Hf O O O O O O Hf O O O O Hf O Hf O O O Ge O O O O O O Ge Ge Ge Pa Ge O O O O O Ge O O O O Pa O", "tags": "0110000100011010001011010101101001010110101110000001011100011110110101012221211111212112122112121111211222211121222122222222121122211122112211111111111111111111111111111", "positions_angstrom": [[4.136, 7.156, 6.22], [9.031, 0.018, 12.443], [7.766, 3.506, 10.95], [8.192, 3.64, 8.538], [0.783, 10.255, 5.872], [3.46, 0.611, 8.904], [5.888, 6.121, 8.439], [3.053, 5.149, 12.204], [10.328, 5.417, 7.817], [1.398, 2.364, 6.366], [1.23, 7.497, 5.791], [6.978, 9.618, 14.415], [0.475, 8.045, 11.555], [1.045, 3.868, 5.942], [3.748, 2.567, 10.454], [9.166, 0.664, 8.737], [3.33, 0.616, 7.297], [4.938, 7.411, 8.835], [5.872, 0.017, 13.484], [4.761, 0.127, 6.757], [8.127, 1.232, 11.91], [7.002, 8.007, 14.077], [5.347, 4.935, 7.416], [4.222, 10.46, 11.149], [4.253, 4.158, 8.326], [7.069, 1.566, 17.602], [7.31, 9.97, 6.973], [1.863, 3.963, 9.376], [9.394, 7.91, 11.083], [4.71, 5.647, 6.101], [9.003, 3.561, 9.946], [0.608, 2.029, 7.746], [0.932, 1.259, 5.236], [1.054, 0.027, 9.767], [3.703, 7.352, 7.779], [3.805, 5.136, 10.738], [5.804, 9.42, 7.041], [6.07, 1.493, 10.171], [7.628, 6.647, 13.42], [8.168, 1.87, 6.592], [0.129, 1.221, 9.136], [9.794, 10.191, 6.468], [1.173, 4.082, 15.427], [8.438, 10.094, 13.878], [2.798, 6.695, 12.674], [0.265, 6.257, 5.348], [1.03, 7.616, 7.42], [5.348, 8.243, 5.973], [2.071, 10.156, 6.89], [5.714, 8.797, 8.545], [7.937, 3.423, 6.965], [10.16, 2.415, 10.14], [8.584, 0.428, 7.215], [4.468, 1.18, 10.116], [3.458, 3.949, 9.692], [1.002, 4.905, 10.381], [6.418, 3.913, 6.788], [10.377, 4.962, 6.255], [2.784, 7.264, 5.363], [3.967, 7.829, 10.13], [1.364, 6.417, 9.74], [5.911, 2.729, 12.513], [3.856, 4.187, 13.192], [0.256, 6.779, 8.586], [6.945, 2.198, 11.427], [8.491, 6.936, 12.023], [2.973, 2.084, 6.667], [9.574, 7.532, 9.454], [0.846, 8.879, 5.021], [9.896, 4.869, 10.314], [8.918, 4.305, 6.01], [1.952, 8.533, 15.801], [3.661, -0.076, 23.4], [10.281, 6.922, 21.937], [6.147, 1.673, 21.637], [8.83, 5.141, 19.398], [6.145, 5.172, 21.644], [4.676, 7.076, 19.848], [4.696, 8.664, 17.766], [4.238, 5.999, 14.926], [7.446, 6.658, 19.49], [6.813, 5.626, 16.766], [0.896, 8.67, 21.644], [9.916, 3.425, 19.835], [0.894, 5.173, 21.65], [10.465, 2.796, 16.218], [1.417, 7.005, 15.859], [2.368, 1.673, 23.029], [5.785, 6.87, 18.116], [8.91, 3.421, 23.405], [8.871, 1.678, 21.441], [7.158, 8.436, 17.848], [7.627, 3.637, 18.901], [3.624, 1.679, 21.445], [10.022, 0.011, 19.831], [10.281, 3.422, 21.934], [3.492, 1.659, 19.368], [1.577, 5.204, 17.897], [2.654, 5.222, 16.109], [8.528, 1.75, 19.276], [6.146, 8.671, 21.641], [1.632, 1.552, 17.031], [8.687, 6.06, 14.524], [3.622, 8.67, 21.448], [3.659, 3.422, 23.403], [8.868, 5.171, 21.448], [2.367, 5.171, 23.033], [3.44, 8.782, 19.309], [9.771, 1.494, 17.735], [8.503, 8.539, 19.325], [2.367, 8.671, 23.032], [0.581, -0.026, 18.167], [8.91, -0.075, 23.395], [8.908, 6.922, 23.407], [7.616, 8.67, 23.029], [3.794, 6.246, 17.453], [10.284, -0.078, 21.928], [6.469, 3.421, 23.454], [3.618, 5.171, 21.447], [7.618, 1.673, 23.025], [3.658, 6.921, 23.402], [5.034, -0.077, 21.93], [6.471, -0.076, 23.454], [1.218, 3.42, 23.46], [3.216, 5.361, 19.274], [7.616, 5.171, 23.032], [5.204, 4.863, 18.723], [6.115, 10.207, 17.849], [1.221, -0.077, 23.455], [1.218, 6.924, 23.464], [6.468, 6.923, 23.457], [2.742, 1.14, 14.498], [4.79, -0.143, 19.754], [9.468, 5.911, 17.456], [5.03, 3.422, 21.929], [8.87, 8.668, 21.446], [5.244, 2.518, 19.36], [2.111, 7.192, 19.482], [0.896, 1.674, 21.641], [5.031, 6.92, 21.931], [2.198, -0.003, 19.366], [0.72, 7.04, 18.038], [10.037, 6.888, 19.768], [2.708, 3.428, 19.451], [1.529, 4.657, 11.876], [4.399, 9.92, 12.854], [8.8, 9.391, 11.273], [0.166, 0.212, 12.572], [4.309, 1.066, 17.261], [9.976, 8.76, 17.903], [3.351, 8.629, 14.976], [10.414, 1.629, 14.7], [1.061, 0.484, 14.11], [8.418, 5.407, 16.118], [5.603, 4.076, 13.632], [5.951, 3.34, 17.465], [3.134, 1.769, 16.142], [0.894, 9.57, 15.139], [7.538, -0.118, 19.388], [6.01, 3.48, 15.166], [8.699, 3.697, 16.125], [6.434, 5.574, 13.08], [3.92, 7.321, 13.933], [2.596, 9.731, 12.733], [6.568, 9.989, 15.874], [1.982, 8.899, 17.398], [4.831, 8.216, 12.749], [2.21, 8.867, 10.83], [3.66, 3.429, 16.386]]}, "run_times": ["melt and quench of 2 cells with the learned potential PET-MAD, 64 runs (169 atoms): 3,075 to 6,263 s each on 4 vCPUs (AMD EPYC, Intel Xeon).", "r²SCAN relaxation, 128 runs (169 atoms): 196 to 2,552 s each on 16 vCPUs (AMD EPYC, Intel Xeon).", "HSE06 single point, 4 runs (169 atoms): 433 to 587 s each on 16 vCPUs (AMD EPYC)."]}